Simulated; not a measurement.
{"material": "CuAu(101) on N-ended MoN(11−20) (δ-MoN structure)", "family": "metal films on conducting carbides and nitrides", "design": {"metal": "CuAu(101)", "substrate": "MoN(11-20):N"}, "interface": "CuAu(101) on N-ended MoN(11−20) (δ-MoN structure)", "metal_structure": "L1₀", "model": "A clean film on a clean face, at 0 K. It is strained to a common cell with at least six of its atoms to a layer, and never to a smaller one or a multiple of that, even where the two lattices match, so it usually meets the face at many different sites. The work of adhesion is the work to part them, or twice the metal's surface energy if that is less. The contact angle follows from it by the Young–Dupré equation.", "method": "r²SCAN+rVV10 with PAW at 450 eV, in the DFT code. The learned potential PET-MAD searched for the face's reconstruction and the film's placing, and DFT relaxed the lowest that it found, with the ceramic's lower half held and the film's outer layers rigid. There is no dipole correction. Each material's crystal and surface energy, and an insulator's band edges, were calculated once beforehand, and aren't among this design's timed runs.", "check_against_measurements": {"summary": "The work of adhesion was compared with published wetting, mostly read at second hand (Samsonov 1980, Xiao 1996, Nicholas 1998, Frage 2002, and others). Nearly all is of liquid drops, whose works were divided by 0.78, the median ratio of the liquids' measured tensions to the calculated surface energies. Only six pairs on these crystals were scored, too few for a verdict. Changes between Ag, Cu, Co and Ni on TiN were 0.89 J/m² off, against 1.68 for predicting none. The one change of substrate was 2.7 J/m² off, against a single doubtful angle for Co on ZrN, so the least change is supported only for a change of metal. On TiN and TiC, Ag, Cu, Co and Sn came out 0.5 to 1.2 J/m² too high. Pairs that reacted in the laboratory or were disputed were left out, though some are allowed here, such as Co on TiC. The angle was not scored, and the height is unchecked. Those six are all on the rock salt structure. Two that were found later, Cu on Mo₂C and Ag on Ti₂SnC, were missed by 0.1 and 0.2 J/m². The second was calculated to wet fully, so its value is just twice silver's surface energy. The other structures are unchecked, as are films of Sb, Bi and compounds.", "properties": {"work of adhesion": {"bar": "missed, with an error in a change of 1.30 J/m² where at most 0.45 was allowed, on 4 independent changes where 8 were needed", "least_change_taken_as_resolved": "1.5 J/m²"}}}, "known_limit": "The work to part is the strained film's, while the metal's surface energy is the unstrained one. The contact angle, the cap on the work of adhesion and any interface energy therefore mix the two, and may be biased where the strain changes the film's area by over 5%, as it does in this cell. The size of that bias wasn't calculated.", "warnings": ["This face's ending names its highest atoms, or an ionic crystal's highest cation, which needn't make up its whole outer plane.", "To fit the cell, the film is strained by over 7% in one direction, far more than a thick film would hold. The work to part is that strained film's, while the metal's surface energy, which sets the contact angle and caps the work of adhesion, is the unstrained one.", "The film is perfectly ordered, and none of its elements is let gather at a face. Its contact angle is only formal."], "work_of_adhesion_J_per_m2": 1.54, "work_to_part_J_per_m2": 1.54, "work_to_part_before_sides_relax_J_per_m2": 1.78, "work_to_part_by_PET_MAD_J_per_m2": 1.13, "given_back_as_sides_relax_J_per_m2": {"film": 0.09, "ceramic": 0.14}, "contact_angle_degrees": 84, "metal_surface_energy_J_per_m2": 1.41, "ceramic_surface_energy_mean_of_both_faces_J_per_m2": 2.89, "first_layer_above_highest_ceramic_atom_angstrom": 1.33, "first_layer_to_nearest_ceramic_atom": {"Au–Mo": {"least_angstrom": 2.93, "mean_angstrom": 3.03, "film_atoms": 4, "film_atoms_near_the_least": 4, "near_means_within_angstrom": 0.35}, "Au–N": {"least_angstrom": 2.58, "mean_angstrom": 2.73, "film_atoms": 4, "film_atoms_near_the_least": 4, "near_means_within_angstrom": 0.35}, "Cu–Mo": {"least_angstrom": 2.96, "mean_angstrom": 3.02, "film_atoms": 4, "film_atoms_near_the_least": 4, "near_means_within_angstrom": 0.35}, "Cu–N": {"least_angstrom": 1.93, "mean_angstrom": 1.94, "film_atoms": 4, "film_atoms_near_the_least": 4, "near_means_within_angstrom": 0.35}}, "in_the_top_angstrom_of_a_cell_of_the_bare_face": "2 N", "area_angstrom2": 55.8, "film_principal_strains": [0.08, 0.0009], "angle_as_laid_between_film_shortest_in_plane_bond_and_face_shortest_repeat_degrees": 0.0, "k_mesh": [5, 3, 1], "crystals": ["MoN is indexed in P63mc, with a = 5.723 Å, c = 5.630 Å, as DFT relaxed it. It started from the Crystallography Open Database's entry 1532798, which PET-MAD relaxed first.", "CuAu is indexed in P4/mmm, with a = 2.845 Å, c = 3.533 Å, as DFT relaxed it. It started from the Crystallography Open Database's entry 9004223, which PET-MAD relaxed first."], "structure_relaxed_by_PET_MAD": {"cell_angstrom": [[0.0, -5.63, 0.0], [9.913, 0.0, 0.0], [0.0, 0.0, 27.192]], "elements": ["Mo", "Mo", "N", "N", "N", "N", "Mo", "Mo", "Mo", "N", "N", "N", "Mo", "Mo", "N", "Mo", "Mo", "Mo", "N", "N", "N", "N", "Mo", "Mo", "N", "N", "N", "Mo", "Mo", "Mo", "Mo", "N", "Mo", "Mo", "N", "N", "N", "N", "Mo", "Mo", "N", "N", "Mo", "N", "Mo", "Mo", "Mo", "N", "Cu", "Cu", "Cu", "Cu", "Au", "Au", "Au", "Au", "Cu", "Cu", "Cu", "Cu", "Au", "Au", "Au", "Au", "Cu", "Cu", "Cu", "Cu", "Au", "Au", "Au", "Au", "Cu", "Cu", "Cu", "Cu", "Au", "Au", "Au", "Au"], "positions_angstrom": [[2.42, -2.873, 12.524], [7.507, -0.074, 12.513], [5.94, -1.327, 12.444], [3.983, -4.142, 12.449], [7.465, -4.243, 13.767], [2.34, -1.419, 13.767], [2.492, 0.029, 12.478], [7.407, -2.795, 12.479], [5.098, -2.789, 11.19], [3.289, -1.506, 11.163], [6.621, -4.316, 11.159], [0.914, -4.217, 12.365], [0.017, 0.027, 11.173], [9.898, -2.796, 11.192], [9.008, -1.399, 12.368], [4.814, -5.604, 11.198], [7.348, -2.812, 9.74], [2.567, -5.629, 9.744], [0.773, -1.377, 9.763], [9.139, -4.18, 9.758], [4.121, -4.172, 9.723], [5.794, -1.353, 9.723], [7.503, -5.621, 9.601], [2.41, -2.806, 9.601], [8.261, -1.539, 8.288], [1.652, -4.354, 8.288], [6.608, -4.176, 8.288], [0.136, -2.806, 8.288], [4.957, -0.02, 8.288], [4.957, -2.835, 8.288], [9.777, -5.621, 8.288], [3.305, -1.361, 8.288], [2.448, -2.816, 6.882], [7.464, -0.001, 6.88], [5.84, -1.372, 6.889], [4.072, -4.188, 6.888], [9.051, -4.133, 6.86], [0.861, -1.318, 6.861], [2.514, -5.617, 6.649], [7.398, -2.8, 6.65], [3.426, -1.473, 5.532], [1.543, -4.289, 5.5], [5.072, -2.859, 5.676], [6.487, -4.289, 5.532], [9.75, -0.094, 5.665], [0.164, -2.909, 5.664], [4.842, -0.044, 5.676], [8.369, -1.473, 5.5], [6.214, -4.928, 15.112], [13.543, -6.547, 15.145], [8.654, -3.689, 15.182], [11.109, -7.79, 15.148], [8.684, -6.585, 15.1], [6.019, -7.611, 15.21], [11.018, -4.821, 15.18], [13.671, -3.767, 15.095], [7.178, -6.61, 17.315], [14.502, -8.109, 17.305], [9.559, -5.268, 17.292], [12.132, -3.803, 17.304], [7.087, -3.766, 17.351], [14.595, -5.301, 17.258], [9.624, -8.084, 17.297], [12.041, -6.577, 17.351], [5.593, -4.019, 19.476], [13.028, -5.426, 19.476], [8.071, -8.241, 19.476], [10.549, -6.834, 19.476], [8.071, -5.426, 19.476], [5.593, -6.834, 19.476], [10.549, -4.019, 19.476], [13.028, -8.241, 19.476], [6.568, -5.68, 21.692], [14.003, -7.088, 21.692], [9.046, -4.273, 21.692], [11.524, -8.495, 21.692], [6.568, -8.495, 21.692], [14.003, -4.273, 21.692], [9.046, -7.088, 21.692], [11.524, -5.68, 21.692]]}, "structure_relaxed_by_DFT": {"cell_angstrom": [[0.0, -5.63, 0.0], [9.913, 0.0, 0.0], [0.0, 0.0, 27.192]], "elements": ["Mo", "Mo", "N", "N", "N", "N", "Mo", "Mo", "Mo", "N", "N", "N", "Mo", "Mo", "N", "Mo", "Mo", "Mo", "N", "N", "N", "N", "Mo", "Mo", "N", "N", "N", "Mo", "Mo", "Mo", "Mo", "N", "Mo", "Mo", "N", "N", "N", "N", "Mo", "Mo", "N", "N", "Mo", "N", "Mo", "Mo", "Mo", "N", "Cu", "Cu", "Cu", "Cu", "Au", "Au", "Au", "Au", "Cu", "Cu", "Cu", "Cu", "Au", "Au", "Au", "Au", "Cu", "Cu", "Cu", "Cu", "Au", "Au", "Au", "Au", "Cu", "Cu", "Cu", "Cu", "Au", "Au", "Au", "Au"], "positions_angstrom": [[2.422, -2.858, 12.504], [7.5, -0.064, 12.506], [5.936, -1.33, 12.451], [3.991, -4.137, 12.474], [7.428, -4.226, 13.777], [2.387, -1.417, 13.78], [2.547, 0.039, 12.509], [7.355, -2.788, 12.504], [5.099, -2.774, 11.17], [3.288, -1.514, 11.155], [6.627, -4.326, 11.146], [0.944, -4.263, 12.363], [0.027, -0.001, 11.161], [9.89, -2.817, 11.176], [8.979, -1.424, 12.373], [4.821, -5.587, 11.178], [7.34, -2.816, 9.764], [2.578, -5.628, 9.764], [0.778, -1.374, 9.759], [9.137, -4.185, 9.76], [4.131, -4.171, 9.726], [5.783, -1.355, 9.722], [7.503, -5.621, 9.601], [2.41, -2.806, 9.601], [8.261, -1.539, 8.288], [1.652, -4.354, 8.288], [6.608, -4.176, 8.288], [0.136, -2.806, 8.288], [4.957, -0.02, 8.288], [4.957, -2.835, 8.288], [9.777, -5.621, 8.288], [3.305, -1.361, 8.288], [2.448, -2.816, 6.882], [7.464, -0.001, 6.88], [5.84, -1.372, 6.889], [4.072, -4.188, 6.888], [9.051, -4.133, 6.86], [0.861, -1.318, 6.861], [2.514, -5.617, 6.649], [7.398, -2.8, 6.65], [3.426, -1.473, 5.532], [1.543, -4.289, 5.5], [5.072, -2.859, 5.676], [6.487, -4.289, 5.532], [9.75, -0.094, 5.665], [0.164, -2.909, 5.664], [4.842, -0.044, 5.676], [8.369, -1.473, 5.5], [6.216, -4.986, 15.111], [13.595, -6.568, 15.144], [8.674, -3.72, 15.157], [11.117, -7.809, 15.112], [8.693, -6.602, 15.025], [6.045, -7.63, 15.178], [11.025, -4.814, 15.133], [13.688, -3.809, 15.025], [7.204, -6.595, 17.25], [14.476, -8.114, 17.231], [9.545, -5.276, 17.221], [12.153, -3.786, 17.236], [7.082, -3.748, 17.276], [14.598, -5.296, 17.214], [9.629, -8.081, 17.232], [12.03, -6.557, 17.272], [5.588, -3.996, 19.379], [13.023, -5.404, 19.379], [8.067, -8.218, 19.379], [10.545, -6.811, 19.379], [8.067, -5.403, 19.379], [5.588, -6.811, 19.379], [10.545, -3.996, 19.379], [13.023, -8.218, 19.379], [6.564, -5.657, 21.595], [13.998, -7.065, 21.595], [9.042, -4.25, 21.595], [11.52, -8.472, 21.595], [6.564, -8.472, 21.595], [13.998, -4.25, 21.595], [9.042, -7.065, 21.595], [11.52, -5.657, 21.595]]}, "run_times": ["search of a film's placings with PET-MAD (80 atoms): 105 s on 16 vCPUs (AMD EPYC).", "r²SCAN+rVV10 relaxation of a slab, 5 runs (32 to 80 atoms): 61 to 176 s each on 16 vCPUs (AMD EPYC, Intel Xeon)."]}